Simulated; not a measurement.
{"formula": "Ba2ScCl7", "space_group": "P2_1", "property": "effective masses", "method": {"name": "r²SCAN+rVV10 without spin–orbit coupling or phonons, as the bare bands' conductivity masses, averaged over each edge's carriers at 300 K", "program": "The DFT code and BoltzTraP2 26.3.1"}, "notes": ["A carrier's mass is the harmonic mean over directions.", "The distance to the next band is the least at one k-point, among the states within 0.1 eV of the edge.", "A density-of-states mass gives the effective density of states at 300 K, and can lie under the conductivity mass where a band isn't parabolic.", "Values are capped at 50 mₑ. A heavier mass is only rough, and the interpolation's noise can make it far too light.", "The remaining notes are on the crystal's structure and ground state.", "The gap of a halide in r²SCAN+rVV10 is typically 25 to 35% too narrow, by our tests."], "caution": "Some of these results are doubtful; see the notes after them.", "values": {"electron_mass_mₑ": 4.3, "electron_masses_by_direction_mₑ": {"along a": 1.9, "along b": 6.3, "normal to the ab plane": "over 50"}, "electron_density_of_states_mass_mₑ": 4.8, "effective_density_of_conduction_states_at_300_K_per_cm3": 2.6e+20, "conduction_bottom_at": "Γ", "distance_to_the_next_conduction_band_eV": 0.0, "hole_mass_mₑ": 6.8, "hole_masses_by_direction_mₑ": {"at 8° from a": 3.5, "along b": 13, "at 8° from the normal to the ab plane": 13}, "hole_density_of_states_mass_mₑ": 4.5, "effective_density_of_valence_states_at_300_K_per_cm3": 2.4e+20, "valence_top_at": "Γ", "distance_to_the_next_valence_band_eV": 0.0}, "structure": {"cell": {"a": 6.849, "b": 13.428, "c": 12.022, "beta": 95.34}, "sites": [["Ba", "2a", 0.1986, 0, 0.2704], ["Ba", "2a", 0.2273, 0.7687, 0.885], ["Ba", "2a", 0.251, 0.4158, 0.3794], ["Ba", "2a", 0.2658, 0.1763, 0.7529], ["Sc", "2a", 0.2854, 0.7092, 0.458], ["Sc", "2a", 0.3113, 0.4745, 0.9522], ["Cl", "2a", 0.0096, 0.8308, 0.4131], ["Cl", "2a", 0.0229, 0.5771, 0.9779], ["Cl", "2a", 0.0393, 0.5862, 0.4984], ["Cl", "2a", 0.0689, 0.3368, 0.8973], ["Cl", "2a", 0.1241, 0.9661, 0.7685], ["Cl", "2a", 0.1325, 0.2184, 0.2725], ["Cl", "2a", 0.2533, 0.6484, 0.2607], ["Cl", "2a", 0.2923, 0.5404, 0.7586], ["Cl", "2a", 0.3684, 0.7774, 0.6421], ["Cl", "2a", 0.3811, 0.4037, 0.1377], ["Cl", "2a", 0.4258, 0.8623, 0.1084], ["Cl", "2a", 0.4452, 0.0822, 0.5173], ["Cl", "2a", 0.4625, 0.1172, 0.9978], ["Cl", "2a", 0.4861, 0.3386, 0.6079]], "relaxed_in": "r²SCAN+rVV10", "starting_structure": "a calculated one from the Materials Project"}, "ground_state": {"method": "r²SCAN+rVV10", "program": "dft", "energy_above_hull_meV_per_atom": 8, "magnetic_order": "none"}, "notes_on_the_results": {"notes": ["Electrons, whose edge lies at Γ: 1.88 mₑ along a, 6.28 along b and over 430 normal to the ab plane, with a harmonic mean of 4.33. Their density-of-states mass, with all bands and valleys, is 4.76 mₑ. At the edge's own wavevector, the next band lies 0.10 eV higher. Among the states within 0.1 eV of the edge, that vertical distance falls to zero."], "on_the_method": {"known_error": "We have no test on bands as narrow as its electrons' and holes', whose masses depend strongly on the functional, and whose real carriers often hop as small polarons."}}, "run_times": {"this_property": ["r²SCAN+rVV10 single point with band energies, 6 runs (40 atoms, 12 k-points): from 16 s (bands at 1 k-point) to 4.3 min (bands at 320 k-points) on 16 vCPUs, summing to 12 min.", "BoltzTraP2, band interpolation and Boltzmann transport (40 atoms, 20 bands, 153 irreducible k-points): 4 s on 4 vCPUs (Intel Xeon).", "Together these used 3.1 vCPU-hours."]}}